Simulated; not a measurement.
{"formula": "Y3TaO7", "space_group": "C222_1", "property": "point defect", "of": {"defect": "Ta on Y's site", "site": ["Y", "8c", 0.2328, 0.2675, 0.2579]}, "method": {"name": "r²SCAN supercell at one k-point, searched from several starting structures in PBEsol, relaxed in VASP, given its energies by single points in our DFT code, corrected for its size, and set against HSE06's band edges", "program": "VASP 6.6.1 for the supercells' structures, with our DFT code for their energies, our DFT code for the band edges and the permittivity, and pydefect 0.10.1 for the correction", "known_error": "This sort of defect wasn't checked systematically, but donors' levels deeper than 0.1 eV were 0.4 eV from measured ones on average, and anion vacancies' 0.6 eV; formation energies were 0.5 eV off for Schottky and Frenkel pairs, nearly all in halides, and a like calculation of neutral oxygen vacancies was 0.8 eV off. All those tests but the oxygen vacancies' had VASP's energies for the supercells, and not our DFT code's. The cells weren't relaxed again in our DFT code, which would usually change the energies only slightly. A capture's relaxation and emission peak are more sensitive to that."}, "notes": ["Where Ta has a partly filled d or f shell, its levels are less sure, since r²SCAN misplaces such a shell.", "The remaining notes are on the crystal's structure and ground state.", "In a wide-gap oxide of Ti, V, Nb, Ta, Mo or W, the gap in r²SCAN is typically 0 to 15% below the measured edge of absorption, by our tests."], "caution": "Some of these results are doubtful; see the notes after them.", "values": {"host_band_gap_eV": 5.15, "stable_charges": [2, 0, -3, -4], "further_charges_may_be_stable": true, "transition_levels": [{"charges": "+2/0", "above_valence_band_eV": 3.91, "below_conduction_band_eV": 1.23}, {"charges": "0/-3", "above_valence_band_eV": 4.36, "below_conduction_band_eV": 0.79}, {"charges": "-3/-4", "above_valence_band_eV": 4.43, "below_conduction_band_eV": 0.71}], "formation_energy_with_fermi_level_at_valence_band_top_eV": {"+2": -6.53, "+1": -2.44, "0": 1.3, "-1": 5.71, "-2": 10.06, "-3": 14.38, "-4": null}, "formation_energy_with_fermi_level_in_mid_gap_eV": -1.38, "growth_for_these_energies": {"favours_the_defect": "most", "chemical_potentials_from_elements_at_0_K_eV": {"Ta": 0.0, "Y": -2.77}, "in_equilibrium_with": ["elemental Ta", "solid YTaO₄ from the Materials Project"]}, "opposite_growth": {"chemical_potentials_from_elements_at_0_K_eV": {"Ta": -9.08, "Y": -8.03}, "in_equilibrium_with": ["O₂ gas at 1000 K and 1 bar", "solid Y₂O₃ from the Materials Project"], "adds_to_formation_energy_eV": 3.82}, "unpaired_electrons": {"+2": 0, "0": 0, "-3": 1, "-4": 0}, "capture_of_a_carrier": {"charge_before": 0, "captures": "hole", "zero_phonon_line_eV": 3.75, "relaxation_energy_eV": 1.12, "mean_phonon_energy_meV": 52, "huang_rhys_factor": null, "classical_barrier_to_nonradiative_capture_eV": null, "emission_peak_if_radiative_eV": 2.63, "emission_width_at_300_K_eV": 0.65}}, "structure": {"cell": {"a": 7.505, "b": 10.491, "c": 7.432}, "sites": [["Y", "4a", -0.0324, 0, 0], ["Y", "8c", 0.2328, 0.2675, 0.2579], ["Ta", "4a", 0.4982, 0, 0], ["O", "4b", 0, 0.1396, 0.25], ["O", "4b", 0, 0.433, 0.25], ["O", "4b", 0, 0.8712, 0.25], ["O", "8c", 0.1804, 0.3717, 0.5425], ["O", "8c", 0.2046, 0.3772, 0.9755]], "relaxed_in": "r²SCAN", "starting_structure": "a measured one from the Crystallography Open Database"}, "ground_state": {"method": "r²SCAN", "program": "our DFT code", "energy_above_hull_meV_per_atom": 0, "magnetic_order": "none"}, "notes_on_the_results": {"notes": ["Charges from +2 to −4 were calculated, in a supercell of 66 atoms whose images lie 9.8 Å apart. There, at one mean-value k-point, away from Γ, VASP relaxed 26 defect structures with PBEsol, and then, with r²SCAN, the best at each charge that the defect held. A relaxation stops, often at its first step in the second functional, once it is predicted to gain under 4 meV more in the first or 8 meV in the second, and that gain is counted. One that runs out of steps may have up to 50 meV left. The size correction (after Kumagai and Oba) uses a static permittivity of 22 to 24 by axis. Of two sites it is on the one that is lowest at a charge of +2, by 0.35 eV in PBEsol. Its other charges were started only there, and on another site its levels may differ.", "Aligned by the mean electrostatic potential, HSE06's valence-band top lies 0.73 eV below r²SCAN's, and its conduction-band bottom 0.34 eV above r²SCAN's, whose gap is 4.08 eV with the supercell's settings. These values leave out spin–orbit coupling, which narrows the ground state's gap by 0.07 eV. Unless it is said below, a deep level stays put while those edges move, so its depth changes by that edge's shift.", "The formation energies and levels are from single points in our DFT code with r²SCAN, at the same k-point, on the structures that VASP relaxed: the perfect cell's and the defect's at charges of +2, +1, 0, −1, −2, −3 and −4. The elements' energies are our DFT code's too, as the chemical potentials are. The structures, the spins, the orbitals that decide which states count and the relaxation that follows a capture are VASP's. So are r²SCAN's own gap and band edges above, and the energy by which the perfect crystal traps a carrier, which therefore compares only roughly with the energies here.", "The level (+2/0) takes more than one electron at once (negative U), and there the charge +1 lies 0.17 eV higher. The level (0/−3) takes more than one electron at once, but there the charge −1 lies 0.05 eV higher and −2 lies 0.04 eV higher, so near that a negative U isn't shown.", "At a charge of +2, it has 7 O at 1.93 to 2.33 Å, where Y had 7 O at 2.20 to 2.46 Å. At a charge of 0, it has 7 O at 1.98 to 2.14 Å, where Y had 7 O at 2.20 to 2.46 Å. At a charge of −3, with one unpaired electron and 50% of the atoms' spin on one Ta, it has 4 O at 1.98 to 2.08 Å, where Y had 7 O at 2.20 to 2.46 Å (of which 3 O are now 3.08 to 3.59 Å away), and lies 1.0 Å off the site. At a charge of −4, it has 4 O at 2.02 to 2.17 Å, where Y had 7 O at 2.20 to 2.46 Å (of which 3 O are now 3.25 to 3.66 Å away), and lies 1.1 Å off the site.", "At a charge of 0 the defect can capture a hole from the valence-band top, which frees 3.75 eV. The atoms then move, by 3.7 amu^½ Å in mass-weighted distance, and give 1.12 eV to phonons, so the emission peaks at 2.63 eV. Of that relaxation, 0.29 eV is the correction for the cell's size, mostly for the ions' polarisation beyond it. The motion and its forces are only those within the cell. By the forces that set off that motion, the phonons' mean energy is 52 meV. That makes the band 0.57 eV wide at half its height in the cold, and 0.65 eV at 300 K. The classical barrier to capture and the Huang–Rhys factor are too sensitive to the small forces that were left on the initial structure to be given. Any error in HSE06's gap passes into these energies. This capture is at the level (+1/0), 3.75 eV above the valence-band top and 1.40 eV below the conduction-band bottom. That isn't among the levels above, since the state at a charge of +1 misses being stable by 0.17 eV where it comes nearest. In that state, with one unpaired electron and 73% of the atoms' spin on two Ta, it has 7 O at 1.96 to 2.16 Å, where Y had 7 O at 2.20 to 2.46 Å. Stiff modes rule the phonons' mean energy, so a Huang–Rhys factor made from it would be a lower bound. The hole is taken from its band's edge, though by this method it first traps itself in this crystal, by 0.67 eV, which would lower the zero-phonon line by as much. In our tests in GaN, this method's emission peaks were 0.15 to 0.9 eV too low.", "O₂ is taken as no richer than at 1000 K and 1 bar, and all else is at 0 K. With the Fermi level less than 3.26 eV above the valence-band top, or near enough to the conduction-band bottom, its energy may be below zero, and if so it would form until it had pushed the Fermi level back.", "By this method, the last electron at a charge of −3 and −4 is bound hardly more deeply, if at all, than one that traps itself in the perfect crystal, which gains 0.84 eV with its self-interaction avoided. So it may belong or pass to the host, and those charges may not be stable. Places off the site weren't searched at a charge of +2, and so small an ion may lie lower at one. Only the nearest neighbours are listed, so longer bonds may be left out. In such a compound of Ta, HSE06's gap may be too wide as well as too narrow, and the levels' depths err with it. The edges' error also passes into the formation energies of charged states, and of those with a shallow or localised carrier.", "Another form of this crystal is 1 meV per atom lower, so this one may be unstable to a distortion that this supercell can't hold.", "At one or more charges, the potentials at the distant atoms, on which the correction for the supercell's size is aligned, disagree among themselves. So that correction is unusually uncertain there, and the values that it's likeliest to spoil aren't given."]}, "run_times": {"this_property": ["Our DFT code, r²SCAN single point, 9 runs: from 15 s (22 atoms, 36 k-points) to 90 s (66 atoms, 1 k-point, spin-polarised, charged cell) on 4 vCPUs, summing to 8.6 min.", "Our DFT code, HSE06 single point with band energies (22 atoms, 3×3×3 k-mesh, bands at 4 k-points): 82 s on 16 vCPUs (AMD EPYC).", "Our DFT code, r²SCAN single point with band energies (22 atoms, 64 k-points, bands at 4 k-points): 20 s on 4 vCPUs (AMD EPYC).", "Our DFT code, r²SCAN DFPT Γ-point phonons, permittivity and Born charges with their ground state (22 atoms, 36 k-points, further k-points of its own for the field's response): 81 s on 16 vCPUs (AMD EPYC).", "pydefect, finite-size charge corrections, 29 runs: 2 to 3 s each on 4 vCPUs (AMD EPYC), summing to 76 s.", "Its runs, timed or not, include those on the perfect crystal, and any on an element, but not those behind its hull of competing phases."]}}